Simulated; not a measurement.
{"formula": "C12H10Cl2N4Zn", "space_group": "C2/c", "property": "refractive index and optical absorption", "method": {"name": "r²SCAN+rVV10 by independent particles, moved to HSE06's gap, without excitons, local fields, phonons or spin–orbit coupling", "program": "dft", "known_error": "In our tests on 54 crystals with direct gaps over 1.2 eV, it missed the refractive index measured below the gap by 3% on average, while Abbe numbers were about a quarter too high, and absorption near the edge was often only half the measured."}, "notes": ["Local fields would lower the index and the absorption most for light polarised perpendicular to its chains.", "The onsets rest on HSE06's gap, which is too narrow in such halides, and leave out excitons, which lower a real edge and so take back part of that error. In our tests on five, that gap lay from 1.5 eV under the measured edge of absorption to 0.3 above it.", "Coordinates of k are in the reciprocal axes of the conventional cell.", "The remaining notes are on the crystal's structure and ground state.", "The gap in r²SCAN+rVV10 is typically 20 to 30% too narrow, by our tests."], "structure": {"cell": {"a": 12.773, "b": 6.321, "c": 16.175, "beta": 91.95}, "sites": [["Zn", "4e", 0, 0.0294, 0.25], ["C", "8f", 0.01, 0.1688, 0.4242], ["C", "8f", 0.0619, 0.2962, 0.4795], ["C", "8f", 0.1143, 0.3638, 0.3533], ["C", "8f", 0.1915, 0.4143, 0.9666], ["C", "8f", 0.2121, 0.2383, 0.9182], ["C", "8f", 0.2291, 0.4267, 0.0482], ["N", "8f", 0.0439, 0.2109, 0.3461], ["N", "8f", 0.1277, 0.4203, 0.4338], ["H", "8f", 0.0503, 0.0536, 0.0661], ["H", "8f", 0.0579, 0.3124, 0.5456], ["H", "8f", 0.1573, 0.4332, 0.3039], ["H", "8f", 0.1815, 0.2272, 0.8549], ["H", "8f", 0.2135, 0.4356, 0.5858], ["Cl", "8f", 0.1281, 0.1754, 0.7006]], "relaxed_in": "r²SCAN+rVV10", "starting_structure": "a measured one from the Crystallography Open Database"}, "values": {"refractive_index_at_long_wavelengths": 1.78, "electronic_permittivity": 3.17, "refractive_index_at_589_nm": 1.83, "refractive_index_at_589_nm_by_polarisation": {"at 18° from a": 1.72, "along b": 1.85, "at 20° from c": 1.9}, "birefringence_at_long_wavelengths": 0.16, "birefringence_at_589_nm": 0.184, "abbe_number": 22, "onset_of_direct_absorption_at_1_per_μm_eV": 4.48, "onset_above_band_gap_eV": 0.09, "onset_of_direct_absorption_at_10_per_μm_eV": 4.51, "direct_absorption_at_589_nm_per_μm": 0, "efficiency_of_an_ideal_solar_cell_0.5_μm_thick_by_direct_absorption_percent": 0.0}, "ground_state": {"method": "r²SCAN+rVV10", "program": "dft", "energy_above_hull_meV_per_atom": 210, "magnetic_order": "none"}, "notes_on_the_results": {"notes": ["Every transition is moved up by 0.76 eV, which makes the least direct gap 4.46 eV, as in HSE06. The band gap in HSE06 is 4.39 eV, and without phonons nothing is absorbed between the two.", "The transition across r²SCAN+rVV10's least direct gap, at a point near k = (0.5, 0.2, 0), is forbidden or nearly so: its Kane energy 2|p|²/m is under 0.01 eV. The first transition at that point whose mean Kane energy is 1 eV or more lies 0.18 eV higher. But absorption is strong just above that gap, so the transition across the least direct gap doesn't describe the edge.", "Some polarisation reaches 1 per μm at 4.48 eV, and at 4.58 eV all of them do, a spread of 0.10 eV. The first polarisation lies along b and the last at 38° from a, 90° apart.", "Up to 11 eV, the mean ε₂, smoothed, has 5 peaks, of which the lowest in energy and the most prominent are 4.2 at 4.7 eV, 2.7 at 5.8 eV, 2.4 at 6.4 eV and 2.6 at 7.5 eV.", "The remaining notes are on the crystal's structure and ground state.", "Its volume ends 5% smaller than in the measured structure from which it began. The calculation leaves out thermal and zero-point expansion."]}, "run_times": {"this_property": ["HSE06 single point with band energies (58 atoms, 9 k-points, bands at 7 k-points): 53 s on 16 vCPUs (AMD EPYC).", "r²SCAN+rVV10 single point with independent-particle optics, 2 runs (58 atoms, 30 k-points): 52 s (1 k-point for the optics, 92 empty bands) and 5.3 min (151 empty bands) on 16 vCPUs (AMD EPYC).", "Together these used 1.9 vCPU-hours."]}}